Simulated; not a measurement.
{"formula": "Nd3ReO7", "space_group": "Cmcm", "property": "magnetic ordering temperature, exchange couplings and magnons", "method": {"name": "r²SCAN linear response, with a classical Monte Carlo", "program": "Our DFT code and UppASD 6.0.2"}, "notes": ["These values belong to the calculated collinear order, which may well not be the real one, and another order would have others.", "The spins are turned slightly, with all the electrons free to relax, and the energy is mapped on E = −Σ J e·e over pairs of unit vectors, so a positive J favours parallel spins.", "The model leaves out anisotropy, which can hold a collinear order against a small gain.", "The Curie–Weiss temperature is much rougher than an ordering temperature, and can have the wrong sign where couplings compete.", "A coupling's neighbours are the number of such pairs that an atom of its first site has, on average.", "With the same couplings, quantum spins S would have mean-field and Curie–Weiss temperatures (S + 1)/S times as large as these classical ones.", "The values leave out spin–orbit coupling.", "The remaining notes are on the crystal's structure and ground state.", "Nd is calculated as trivalent, with its 4f electrons held in the core, so their moment and levels are left out. Its PAW file is pslibrary's, regenerated with an added f projector that was set by agreement with VASP.", "r²SCAN can choose the wrong magnetic order, or give one to a crystal that really has none."], "caution": "Some of these results are doubtful; see the notes after them.", "structure": {"cell": {"a": 10.906, "b": 7.416, "c": 7.639}, "sites": [["Nd", "4a", 0, 0, 0], ["Nd", "8g", 0.221, 0.3059, 0.25], ["Re", "4b", 0, 0.5, 0], ["O", "4c", 0, 0.4222, 0.25], ["O", "8g", 0.1309, 0.0249, 0.25], ["O", "16h", 0.1253, 0.3154, 0.5383]], "relaxed_in": "r²SCAN", "starting_structure": "a measured one from the Crystallography Open Database"}, "values": {"neel_temperature_without_4f_moments_K": null, "mean_field_temperature_without_4f_moments_K": 283, "curie_weiss_temperature_without_4f_moments_K": -246, "model_keeps_the_order": false, "magnon_bandwidth_meV": null, "mean_spins_with_what_they_induce_μB": {"Re": 1.76}, "chief_couplings": [{"pair": "Re–Re", "distance_Å": 3.82, "neighbours": 2, "spins": "opposed", "J_meV": -34.2}, {"pair": "Re–Re", "distance_Å": 6.59, "neighbours": 4, "spins": "parallel", "J_meV": 0.19}, {"pair": "Re–Re", "distance_Å": 7.64, "neighbours": 2, "spins": "parallel", "J_meV": 2.1}]}, "ground_state": {"method": "r²SCAN", "program": "our DFT code", "energy_above_hull_meV_per_atom": 40, "magnetic_order_without_4f_moments": "antiferromagnetic"}, "notes_on_the_results": {"notes": ["In this calculation it is an insulator, with a gap of 0.45 eV. That is judged on a k-mesh, between whose points so narrow a gap may close. The 4f spins of Nd are left out, since those electrons are held in the core. So these results are for the other spins alone. In the real crystal the 4f spins couple to those, which can change the order, its temperature and its magnons, most where the other spins' own couplings are weak.", "All of one atom's couplings add up to: Re +73.1 meV. In such a sum each counts as positive where it favours this order. The model fades them out between 7 and 14 Å, and each sum is of the faded ones, though the chief couplings are given whole. In the model, parallel spins lie 68 meV per spin above this order, with the structure held.", "Cooled in UppASD, the model ends in a spiral or canted state, 0.05 meV per spin below this order. That gain is 0.1% of the cooled state's energy. In that state the Re–Re pairs at 6.59 Å that are parallel in this order have a mean cosine of +0.53, and the Re–Re pairs at 8.34 Å that are opposed in this order have a mean cosine of +0.43.", "In a classical Monte Carlo (UppASD) the cooled state orders at 27 K, against 283 K in mean field. Since that state isn't the collinear order that was calculated, only the mean-field figure, which is nearly the same for both, is given as a value. Its couplings of over a twentieth of the strongest join the spins only into chains. The Monte Carlo's figure then rests on what little holds the order together, and on the shape of the sample that was simulated, so it isn't given as a value. Whether and where the real crystal orders would also depend on quantum fluctuations and on the anisotropy, which is left out.", "The response is on a k-mesh of 90 points, with a smearing of 0.05 eV.", "The remaining notes are on the crystal's structure and ground state.", "Without a U, the gap in r²SCAN of a compound with moments on an open d shell can be several times too narrow.", "The ground state leaves out spin–orbit coupling, which is strong on Re, and can change or remove the moments, and with them the order and any gap."]}, "run_times": {"this_property": ["Our DFT code, r²SCAN single point (22 atoms, 48 k-points, spin-polarised, light settings): 9 s on 16 vCPUs (AMD EPYC).", "Our DFT code, r²SCAN single point with exchange couplings (22 atoms, 90 k-points, spin-polarised): 1.9 min on 16 vCPUs (Intel Xeon).", "UppASD, classical Heisenberg Monte Carlo temperature scan with the model's ground state and spin waves (2 spins and 82 couplings per cell, supercells of some thousands of spins): 2.8 min on 2 vCPUs (AMD EPYC).", "Together these used 39 vCPU-minutes."]}}